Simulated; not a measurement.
{"formula": "Ca2TiIr3Ge4", "space_group": "P-4m2", "property": "electric field gradients and quadrupole couplings", "method": {"name": "r²SCAN", "program": "dft", "known_error": "These runs use's own PAW data, which differ from the ground state's."}, "notes": ["The gradients are for atoms at rest. Vzz is the tensor's principal value of largest size. A coupling is the size of eQVzz/h, for the isotope's tabulated quadrupole moment Q (Stone, IAEA, INDC(NDS)-0833, 2021). A site's number counts its element's sites in the structure's order.", "Spin–orbit coupling is left out, which can move the gradients at and beside Ir. In our tests it moved some heavy elements' by next to nothing, and Bi's in Bi₂Se₃ by over half."], "caution": "Some of these results are doubtful; see the notes after them.", "structure": {"cell": {"a": 4.116, "c": 10.837}, "sites": [["Ca", "2g", 0, 0.5, 0.2514], ["Ti", "1a", 0, 0, 0], ["Ir", "1b", 0.5, 0.5, 0], ["Ir", "2g", 0, 0.5, 0.6249], ["Ge", "1c", 0.5, 0.5, 0.5], ["Ge", "1d", 0, 0, 0.5], ["Ge", "2g", 0, 0.5, 0.8561]], "relaxed_in": "r²SCAN", "starting_structure": "a calculated one from the Alexandria database"}, "values": {"sites": {"Ca": {"Vzz_1e21_V_per_m2": 0.86, "asymmetry": 0.35, "isotope": "43Ca", "quadrupole_coupling_size_MHz": 0.847, "highest_NQR_line_MHz": 0.179}, "Ti": {"Vzz_1e21_V_per_m2": 3.04, "asymmetry": 0.0, "isotope": "49Ti", "quadrupole_coupling_size_MHz": 18.2, "highest_NQR_line_MHz": 3.89}, "Ir1": {"Vzz_1e21_V_per_m2": 10.1, "asymmetry": 0.0, "Vzz_axis": "along c", "isotope": "191Ir", "quadrupole_coupling_size_MHz": 199, "highest_NQR_line_MHz": 99.7}, "Ir2": {"Vzz_1e21_V_per_m2": -14.5, "asymmetry": 0.02, "Vzz_axis": "along c (towards a neighbouring Ge)", "isotope": "191Ir", "quadrupole_coupling_size_MHz": 285, "highest_NQR_line_MHz": 143}, "Ge1": {"Vzz_1e21_V_per_m2": -4.8, "asymmetry": 0.0, "isotope": "73Ge", "quadrupole_coupling_size_MHz": 22.7, "highest_NQR_line_MHz": 3.79}, "Ge2": {"Vzz_1e21_V_per_m2": -6.17, "asymmetry": 0.0, "isotope": "73Ge", "quadrupole_coupling_size_MHz": 29.2, "highest_NQR_line_MHz": 4.87}, "Ge3": {"Vzz_1e21_V_per_m2": 6.23, "asymmetry": 0.8, "isotope": "73Ge", "quadrupole_coupling_size_MHz": 29.5, "highest_NQR_line_MHz": 4.66}}}, "ground_state": {"method": "r²SCAN", "program": "dft", "energy_above_hull_meV_per_atom": 97, "magnetic_order": "none"}, "notes_on_the_results": {"notes": ["By Löwdin's projections in the DFT code, Ir1's d orbitals hold 8.04 electrons, and dxy + dx²−y² − (dxz + dyz)/2 − dz² is 0.00, with z along the axis of Vzz; Ir2's d orbitals hold 8.18 electrons, and dxy + dx²−y² − (dxz + dyz)/2 − dz² is +0.03, with z along the axis of Vzz. These counts move charge from anions to cations, so they compare only between sites with like neighbours, and to about 0.03 electron. A positive imbalance makes Vzz more positive, but uneven p orbitals, which aren't counted, often outweigh it.", "The gradient at Ir1 and Ir2 is less sure than the known error says.", "At Ca, Ti, Ge1, Ge2 and Ge3, a coarser mesh of k-points may change the gradient by up to a quarter, or by 0.04 × 10²¹ V/m² where it is small."]}, "run_times": {"this_property": ["r²SCAN single point with electric field gradients (10 atoms, 2,250 k-points): 2.0 min on 4 vCPUs (Intel Xeon).", "r²SCAN single point with electric field gradients on a coarser k-mesh as a check (10 atoms, 968 k-points): 78 s on 4 vCPUs (Intel Xeon).", "r²SCAN single point (10 atoms, 486 k-points): 58 s on 4 vCPUs (Intel Xeon).", "Together these used 17 vCPU-minutes."]}}